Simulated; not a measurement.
{"formula": "CsTl(SO4)2", "space_group": "P-3", "property": "phonon spectrum", "method": {"name": "harmonic phonons by finite displacements in r²SCAN", "program": "The DFT code for the forces and phonopy 4.13 for the interpolation, with our own scripts for the force constants and sums", "known_error": "In our tests of r²SCAN on insulators without moments, the highest optical frequency at Γ, without any longitudinal shift, was typically 1.3% from the measured one (91 crystals) and the entropy at 298 K 1.2% (62), with nine in ten within about 6 and 4%, but one soft polar mode was 30% too low."}, "notes": ["The force constants are from frozen waves at 4 distinct wavevectors, on a superlattice that is at least 10 Å across.", "The LO–TO splitting is from Born charges and ε∞ found by perturbation theory with r²SCAN.", "The sums over the modes are given whether or not the crystal survives to each temperature, and leave out anharmonicity and thermal expansion.", "An instability between the calculated wavevectors could be missed, as could a weak one to a uniform strain.", "The Debye temperature is that of a Debye spectrum with the same mean frequency, and can lie far from the usual one, which rests on the sound waves.", "The vibrations are calculated without spin–orbit coupling, which can shift them with such heavy atoms.", "The remaining notes are on the crystal's structure and ground state.", "The gap in r²SCAN is typically 20 to 30% too narrow, by our tests."], "caution": "Some of these results are doubtful; see the notes after them.", "structure": {"cell": {"a": 5.01, "c": 9.06}, "sites": [["Cs", "1a", 0, 0, 0], ["Tl", "1b", 0, 0, 0.5], ["S", "2d", "1/3", "2/3", 0.2943], ["O", "2d", "1/3", "2/3", 0.1339], ["O", "6g", 0.0583, 0.3806, 0.3497]], "relaxed_in": "r²SCAN", "starting_structure": "a calculated one, made by putting other elements into a structure from the Materials Project or the Crystallography Open Database and relaxing it with the learned potential PET-OMat"}, "values": {"has_imaginary_modes": false, "highest_frequency_cm-1": 1252, "optical_frequencies_at_gamma_cm-1": [26, 26, 60, 77, 77, 84, 84, 121, 142, 151, 151, 182, 182, 283, 296, 432, 432, 433, 433, 559, 566, 619, 619, 620, 620, 976, 976, 985, 993, 1018, 1018, 1187, 1252], "frequencies_at_zone_boundary_cm-1": {"A": [17, 17, 37, 38, 38, 63, 63, 65, 88, 88, 138, 144, 150, 150, 183, 183, 283, 306, 432, 432, 432, 432, 566, 566, 619, 619, 620, 620, 976, 976, 993, 993, 1018, 1018, 1251, 1252], "M": [30, 35, 52, 62, 70, 80, 85, 89, 96, 109, 119, 133, 150, 194, 195, 203, 248, 287, 431, 432, 434, 438, 560, 560, 616, 622, 629, 629, 976, 983, 984, 1034, 1045, 1143, 1195, 1197], "L": [39, 44, 54, 63, 70, 70, 82, 83, 97, 112, 121, 132, 150, 189, 196, 204, 249, 287, 430, 432, 432, 442, 559, 560, 616, 623, 626, 630, 977, 983, 984, 1034, 1046, 1136, 1197, 1198]}, "dispersion_cm-1": {"(ζ, 0, 0)": {"ζ = 0": [0, 0, 0, 26, 46, 60, 77, 84, 84, 89, 121, 142, 151, 151, 182, 222, 283, 296, 432, 433, 433, 434, 559, 566, 619, 620, 620, 630, 976, 976, 985, 993, 1018, 1131, 1187, 1252], "ζ = 1/4*": [20, 34, 45, 52, 58, 61, 73, 89, 97, 102, 121, 130, 154, 171, 189, 210, 275, 285, 431, 432, 434, 437, 556, 564, 616, 621, 625, 632, 978, 980, 987, 1014, 1029, 1137, 1188, 1228], "ζ = 1/2": [30, 35, 52, 62, 70, 80, 85, 89, 96, 109, 119, 133, 150, 194, 195, 203, 248, 287, 431, 432, 434, 438, 560, 560, 616, 622, 629, 629, 976, 983, 984, 1034, 1045, 1143, 1195, 1197]}, "(ζ, ζ, 0)": {"ζ = 0": [0, 0, 0, 26, 46, 60, 77, 84, 84, 89, 121, 142, 151, 151, 182, 222, 283, 296, 432, 433, 433, 434, 559, 566, 619, 620, 620, 630, 976, 976, 985, 993, 1018, 1131, 1187, 1252], "ζ = 1/3*": [29, 58, 58, 61, 69, 69, 91, 91, 96, 116, 116, 127, 176, 176, 193, 196, 269, 269, 431, 435, 435, 435, 560, 560, 611, 621, 630, 630, 979, 979, 1027, 1027, 1028, 1138, 1193, 1193], "ζ = 1/2": [30, 35, 52, 62, 70, 80, 85, 89, 96, 109, 119, 133, 150, 194, 195, 203, 248, 287, 431, 432, 434, 438, 560, 560, 616, 622, 629, 629, 976, 983, 984, 1034, 1045, 1143, 1195, 1197]}, "(0, 0, ζ)": {"ζ = 0": [0, 0, 0, 26, 26, 77, 77, 78, 84, 84, 138, 142, 151, 151, 182, 182, 283, 306, 432, 432, 433, 433, 566, 566, 619, 619, 620, 620, 976, 976, 993, 993, 1018, 1018, 1252, 1252], "ζ = 1/4*": [14, 14, 24, 30, 30, 71, 71, 72, 87, 87, 138, 143, 151, 151, 183, 183, 283, 306, 432, 432, 433, 433, 566, 566, 619, 619, 620, 620, 976, 976, 993, 993, 1018, 1018, 1251, 1252], "ζ = 1/2": [17, 17, 37, 38, 38, 63, 63, 65, 88, 88, 138, 144, 150, 150, 183, 183, 283, 306, 432, 432, 432, 432, 566, 566, 619, 619, 620, 620, 976, 976, 993, 993, 1018, 1018, 1251, 1252]}}, "density_of_states": {"bin_width_cm-1": 100, "percent_of_modes": [25, 18, 7, 0, 11, 6, 11, 0, 0, 8, 6, 5, 3]}, "mean_frequency_cm-1": 447, "mean_frequency_by_element_cm-1": {"Cs": 56, "Tl": 102, "S": 665, "O": 485}, "debye_temperature_of_the_mean_frequency_K": 858, "widest_gap_cm-1": 341, "branch_groups": [{"branches": 16, "range_cm-1": [0, 222], "kinetic_energy_percent": {"O": 53, "Cs": 19, "Tl": 17, "S": 11}}, {"branches": 2, "range_cm-1": [248, 306], "kinetic_energy_percent": {"O": 79, "Tl": 11}}, {"branches": 4, "range_cm-1": [429, 442], "kinetic_energy_percent": {"O": 98}}, {"branches": 2, "range_cm-1": [555, 566], "kinetic_energy_percent": {"O": 78, "S": 22}}, {"branches": 4, "range_cm-1": [610, 635], "kinetic_energy_percent": {"O": 76, "S": 24}}, {"branches": 6, "range_cm-1": [976, 1143], "kinetic_energy_percent": {"O": 71, "S": 29}}, {"branches": 2, "range_cm-1": [1187, 1252], "kinetic_energy_percent": {"O": 57, "S": 43}}], "zero_point_energy_meV_per_atom": 83.2, "vibrational_free_energy_meV_per_atom": {"50 K": 82, "100 K": 79, "200 K": 64, "298 K": 43, "600 K": -56, "1000 K": -238}, "vibrational_entropy_J_per_K_mol_atoms": {"50 K": 4.3, "100 K": 9.8, "200 K": 17.9, "298 K": 24.1, "600 K": 37.7, "1000 K": 49.4}, "isochoric_heat_capacity_J_per_K_mol_atoms": {"50 K": 6.0, "100 K": 9.7, "200 K": 14.0, "298 K": 17.0, "600 K": 21.7, "1000 K": 23.6}, "isochoric_specific_heat_at_298_K_J_per_g_K": 0.385, "mean_on_site_force_constant_N_per_m": {"Cs": 30, "Tl": 221, "S": 1167, "O": 343}, "rms_displacement_along_one_axis_at_298_K_Å": null, "rms_displacement_along_one_axis_at_0_K_Å": null, "rms_displacement_by_axis_at_298_K_Å": null}, "ground_state": {"method": "r²SCAN", "program": "dft", "energy_above_hull_meV_per_atom": 0, "magnetic_order": "none"}, "notes_on_the_results": {"notes": ["No mode is imaginary at the wavevectors that were calculated. Between them the interpolation dips to 5i cm⁻¹ in a few modes, which is probably its own error.", "The optical frequencies at Γ are without the shift of the longitudinal modes, which takes none above the highest.", "The zone's boundary is listed only where a wave doubles the cell. The softest mode there has 44% of its kinetic energy on O, 44% on Tl and 12% on S, and moves the atoms mostly perpendicular to c. O moves furthest.", "The displacements are unsettled and may be far off, and the sums at 50 to 200 K are less sure than the rest, since they rest on the longest waves, which the interpolation makes too soft.", "The dispersion's lines are in the reciprocal axes of the conventional cell, and run from Γ up to the wave that doubles the primitive cell. A point with * is interpolated, which is least sure for the lowest branches, and can make a real mode imaginary. At ζ = 0 the longitudinal modes have their shift for that direction. Here the interpolation may well make the lowest modes too soft."]}, "run_times": {"this_property": ["r²SCAN single point, 15 runs (12 atoms, 96 k-points): 13 to 29 s each on 4 vCPUs, summing to 5.2 min.", "r²SCAN single point, 45 runs (24 atoms, 48 k-points): 7 to 49 s each on 16 vCPUs, summing to 9.5 min.", "r²SCAN DFPT permittivity and Born charges with their ground state (12 atoms, 75 k-points, further k-points of its own for the field's response): 57 s on 4 vCPUs (Intel Xeon Platinum 8488C).", "phonopy, phonon spectrum and thermal properties from given force constants (12 atoms): 5 s on 4 vCPUs (AMD EPYC).", "phonopy, phonon density of states from given force constants (12 atoms): 3 s on 4 vCPUs (AMD EPYC).", "phonopy, phonon dispersion from given force constants (12 atoms): 2 s on 4 vCPUs (AMD EPYC).", "Together these used 3.0 vCPU-hours."]}}